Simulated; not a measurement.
{"formula": "SrCa2S3", "space_group": "Immm", "property": "relaxed structure and formation energy", "method": {"name": "r²SCAN", "program": "dft", "known_error": "On compounds other than oxides and halides in our tests, it missed measured formation enthalpies by 0.06 eV per atom and volumes by 1.6% on average. Its competing phases and elements may have used any of our builds. Put on one zero, their energies agreed within 0.13 meV per atom in nine of ten, but about one magnetic run in fifty ended in another state."}, "notes": ["A learned potential took the relaxation's first steps, and DFT finished it. No distortion of lower symmetry was looked for, except any that an order of spins or orbitals brings, so the crystal may be unstable against one.", "The hull is built from a list of measured and predicted phases of these elements, in the same method. Most of those were relaxed by a learned potential and then loosely by DFT, which in a few left the potential's cell as it was.", "A label such as S1 counts that element's sites, in the structure's order.", "The formation energy is relative to fcc Sr (ferromagnetic in r²SCAN, unlike the real metal; the moments lower that metal by about 8 meV per Sr atom), fcc Ca and orthorhombic S₈.", "The gap in r²SCAN is typically 20 to 30% too narrow, by our tests."], "values": {"formation_energy_eV_per_atom": -2.444, "energy_above_hull_meV_per_atom": 18, "cohesive_energy_eV_per_atom": 4.92, "band_gap_eV": 2.84, "gap_is_direct": false, "least_direct_gap_eV": 3.36, "density_g_per_cm3": 2.97, "volume_Å3_per_atom": 24.62, "magnetic_order": "none", "dimensions_of_bonding": 3, "is_polar": false, "nearest_neighbours_Å": {"Ca–S": 2.84, "Sr–S": 2.92}, "neighbours": {"Sr": "6 S (2 at 2.92 and 4 at 2.97 Å) [SrS₆ octahedron]", "Ca": "6 S (2 at 2.84, 2 at 2.91 and 2 at 2.92 Å) [CaS₆ octahedron]", "S1": "4 Ca at 2.91 Å and 2 Sr at 2.92 Å", "S2": "4 Ca (2 at 2.84 and 2 at 2.92 Å) and 2 Sr at 2.97 Å"}, "lowest_mixture_of_other_formulas": [{"formula": "CaS", "space_group": "Fm-3m", "share_of_atoms": 0.667, "formation_energy_eV_per_atom": -2.461, "structure_is_from": "the Materials Project"}, {"formula": "SrS", "space_group": "Fm-3m", "share_of_atoms": 0.333, "formation_energy_eV_per_atom": -2.464, "structure_is_from": "the Materials Project"}], "energy_above_that_mixture_meV_per_atom": 18}, "structure": {"cell": {"a": 4.104, "b": 5.835, "c": 12.338}, "sites": [["Sr", "2a", 0, 0, 0], ["Ca", "4i", 0, 0, 0.3333], ["S", "2d", 0.5, 0, 0.5], ["S", "4j", 0.5, 0, 0.1744]], "relaxed_in": "r²SCAN", "before_relaxation": {"source": "a calculated one from the Alexandria database", "space_group": "Immm", "cell": {"a": 4.119, "b": 5.855, "c": 12.379}, "sites": [["Sr", "2a", 0, 0, 0], ["Ca", "4i", 0, 0, 0.3332], ["S", "2d", 0.5, 0, 0.5], ["S", "4j", 0.5, 0, 0.1744]]}}, "notes_on_the_results": {"notes": ["Through its 6 S, Sr shares edges with 2 Sr and 10 Ca, and corners with 2 Sr (Sr–S–Sr 180°) and 4 Ca. Through its 6 S, Ca shares edges with 5 Sr and 7 Ca, and corners with 2 Sr and 4 Ca (Ca–S–Ca 176 to 180°).", "Another structure of this formula, one from OQMD in space group P-3m1, lies 6 meV per atom below the crystal. That structure has a formation energy of −2.450 eV per atom and 24.6 Å³ per atom, and is listed with 6 atoms in its primitive cell. On its own mesh of k-points, that structure's gap is 2.9 eV in r²SCAN.", "No moments survive from a start with parallel spins.", "The band gap is indirect, from Γ to the zone-boundary point k = (0.5, 0, 0.5). The least direct gap lies at a point near k = (0, 0, 0.84). Here k is in the reciprocal axes of the conventional cell."]}, "run_times": {"relaxation_and_ground_state": ["The learned potential PET-MAD, first guess at the structure, which DFT may not use (6 atoms): 15 s on 4 vCPUs (AMD EPYC).", "r²SCAN single point, 2 runs (6 atoms): 9 s (64 k-points, spin-polarised) and 10 s (243 k-points) on 4 vCPUs (AMD EPYC).", "r²SCAN relaxation (6 atoms, 64 k-points, 4 steps): 7 s on 4 vCPUs (AMD EPYC).", "r²SCAN single point with band energies, 3 runs (6 atoms, 64 k-points): from 7 s (bands at 33 k-points) to 11 s (bands at 92 k-points) on 4 vCPUs (AMD EPYC), summing to 25 s.", "Together these used 4.4 vCPU-minutes."]}}